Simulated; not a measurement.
{"formula": "KOs2O6", "space_group": "Fd-3m", "property": "plasma frequency and Fermi velocity", "method": {"name": "r²SCAN", "program": "The DFT code and BoltzTraP2 26.3.1", "known_error": "In our tests on 28 metals, its plasma frequencies missed the measured ones by 13% in the median and were mostly too high, most of all in the magnets Fe and FeSn, at 1.7 and 2.6 times the measured."}, "notes": ["BoltzTraP2 interpolated the bands from 275 irreducible k-points. The sums over the Fermi surface are at 300 K, without spin–orbit coupling, averaged over magnetic domains. The plasma frequency is Drude's, unscreened. All electrons are taken to have one mean free path λ, which isn't calculated. Correlations that make electrons heavier are left out.", "These are the figures of the magnetic order that is given, and can change much with that order.", "The remaining notes are on the crystal's structure and ground state.", "A real form can lie above another if it is made at high pressure or temperature. DFT can also misrank two forms, as r²SCAN puts rutile above anatase, and hcp Co above bcc.", "Without a U, r²SCAN can turn an insulating oxide or halide with moments into a metal.", "The magnetic orders were compared without spin–orbit coupling, which is strong on Os, and can change which is lowest.", "r²SCAN can give a metal moments that are too large, or that the real one lacks, and can choose the wrong order."], "caution": "Some of these results are doubtful; see the notes after them.", "structure": {"origin_choice": 2, "cell": {"a": 10.088}, "sites": [["K", "8a", 0.125, 0.125, 0.125], ["Os", "16d", 0.5, 0.5, 0.5], ["O", "48f", 0.433, 0.125, 0.125]], "relaxed_in": "r²SCAN", "starting_structure": "a measured one from the Crystallography Open Database"}, "values": {"plasma_frequency_eV": 0.74, "rms_fermi_velocity_1e5_m_per_s": 1.27, "resistivity_times_mean_free_path_1e-16_ohm_m2": 124}, "ground_state": {"method": "r²SCAN", "program": "dft", "energy_above_hull_meV_per_atom": 20, "magnetic_order": "antiferromagnetic"}, "notes_on_the_results": {"notes": ["On their own k-mesh, these sums have 0.19 states per eV and atom at the Fermi level.", "In this method it has few carriers, whose number rests on a slight overlap of the bands, so these figures are only rough.", "The remaining notes are on the crystal's structure and ground state.", "The crystal lies 20 meV per atom above another structure of this formula, one from the Materials Project in space group P-1.", "In its magnetic order, a distortion shifts atoms by up to 0.09 Å, which is averaged out in the structure that is given.", "Spin–orbit coupling takes the ground state's density of states at the Fermi level from 0.25 to 0.33 per eV per atom."]}, "run_times": {"this_property": ["r²SCAN single point with band energies, 7 runs (36 atoms, 245 k-points, spin-polarised): from 49 s (bands at 24 k-points) to 6.5 min (bands at 320 k-points) on 16 vCPUs (AMD EPYC), summing to 26 min.", "BoltzTraP2, band interpolation and Boltzmann transport, 4 runs (36 atoms): from 3 s (22 bands, 24 irreducible k-points) to 6 s (24 bands, 275 irreducible k-points) on 4 vCPUs (AMD EPYC), summing to 15 s.", "Together these used 6.9 vCPU-hours."]}}